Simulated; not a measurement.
{"material": "Al in Ag", "family": "solutes and stacking faults in silver and gold", "design": {"metal": "Ag", "solute": "Al"}, "subject": "A solute's effect on the intrinsic stacking fault of an fcc metal", "method": "The DFT code: r²SCAN with PAW at 420 eV and Gaussian smearing of 0.2 eV, extrapolated to none. Periodic stacks of six close-packed layers of four atoms, with and without an intrinsic fault, have their atoms relaxed in a fixed cell, on a mesh of 15×15×5 k-points, or 17×17×6 in Cu. A solute's volume comes from the stress in a cube of 108 atoms, which the learned potential PET-OMat relaxes first. It has 6×6×6 k-points, or 3×3×3 where a solute off centre leaves too little symmetry, which moved three solutes' volumes by 0.3 to 0.8 Å³. Solutes from Ti to Co, Nb to Ru and Ta to Os are given a starting spin. If PET-OMat finds that a rattle lowers any stack with the solute, all four start from its rattled minima. Those stacks, and the ones with spin in Ag or Au, have 11×11×4 k-points, or 13×13×5 in Cu.", "check_against_measurements": {"summary": "Six pure metals' faults were compared with the medians of electron microscopy's values (among them Cockayne 1971, Stobbs 1971, Jenkins 1972, Carter 1977, Mills 1989 and Balk 2001), and the ratio between two of them was about 30% off. Five solutes' slopes were 1.6 mJ/m² off for each at.%, against 2.7 for predicting no change: Sn in Ag (Ruff 1967), and in Cu, where ours were all steeper, Al (Carter 1977 and others), Mn (Phil. Mag. A 56, 161, 1987), Zn (Howie 1961) and Ge (J. Phys. Soc. Japan 18 Suppl. II, 118, 1963), the last two being single alloys of 8 to 10 at.% that we set against other studies' pure Cu. A sixth, Mg in Al (Kritzinger 1967), whose measured change is within its own error, was missed by 36. Those slopes took the pure metal as the zero. After tests in thicker stacks the third layer replaced it, and the same five are then 0.95 mJ/m² off, which is no fresh test. Differences between solutes were tested only within Cu, while nothing checks a solute in Au or the added volume.", "properties": {"slope of the stacking-fault energy": {"bar": "missed, with an error of 1.6 mJ/m² on five solutes in Cu and Ag, which is just at the bar and beats the 2.7 of predicting no change, though counting an imprecise measurement in Al would make both about 15, and the slope's zero has since been changed", "least_change_taken_as_resolved": "2.4 mJ/m² per at.%"}}}, "limits": "All is at 0 K. The solute takes the place of a metal atom and lies at random, so it doesn't gather at the fault, and whether it would dissolve or precipitate isn't tested. Each solute has six images of itself two bond lengths away in its layer, with their spins parallel. The third layer is the slope's zero, which leaves out whatever the solute does from afar, as by swelling the lattice. For six solutes in Cu, five of them picked since their third layer lay far from the pure metal's value, stacks of twelve layers gave slopes within 1.0 mJ/m² of these with their own farthest layer as the zero, and within 2.6 with the pure metal as the zero. All four slopes that were checked in Cu were 0.4 to 1.2 mJ/m² too negative, so the sign of a slope smaller than that is unsure. A solute with spin starts from one state in each cell, and no lower one is sought. In the DFT code, another start lowered the unrelaxed stack with the solute beside the fault by 0.04 to 0.06 eV for Ti in Ag, by 0.02 for V in Au, and by under 0.01 for six other pairs. There 0.01 eV is 0.4 mJ/m² in the slope, so the sign of Ti's in Ag is unsure.", "values": [{"property": "volume that one dissolved atom adds", "value": -2.461, "unit": "Å³"}, {"property": "stacking-fault energy of the pure metal", "value": 18.212, "unit": "mJ/m²"}, {"property": "slope of the stacking-fault energy", "value": -0.84, "unit": "mJ/m² per at.%"}], "report": "Ag is fcc here, with a = 4.105 Å and a bulk modulus of 102 GPa.\nIn the grain, Al (in place of one Ag, 12 neighbours at 2.87 Å and the next at 4.12) changes the volume by -2.46 Å³, or -14% of one Ag atom's. The learned potential PET-OMat relaxed that cell, and r²SCAN's forces on it were too small to ask for a further step.\nAt 0 K, the intrinsic stacking fault of pure Ag costs 18.2 mJ/m². With Al as a quarter of the first, second or third layer from the fault, it costs 9.2, 13.8 or 16.8. In so thin a stack the solute's images can shift all three alike, so the third is taken as the zero. A random solution has the first two's differences from it on both sides of the fault, so each at.% changes the fault's energy by -0.84 mJ/m².", "cells": [{"cell": "clean grain", "dft_version": "0.2.0", "k_mesh": [6, 6, 6], "energy_eV": -821225.5032094361, "stress_GPa": [[0.0319, -0.0, 0.0], [-0.0, 0.0319, -0.0], [0.0, -0.0, 0.0319]], "total_site_moment_bohr_magnetons": 0.0, "start_made_by": "the ideal lattice", "start_angstrom": {"symbols": ["Ag", "Ag", "Ag", "Ag", "Ag", "Ag", "Ag", "Ag", "Ag", "Ag", "Ag", "Ag", "Ag", "Ag", "Ag", "Ag", "Ag", "Ag", "Ag", "Ag", "Ag", "Ag", "Ag", "Ag", "Ag", "Ag", "Ag", "Ag", "Ag", "Ag", "Ag", "Ag", "Ag", "Ag", "Ag", "Ag", "Ag", "Ag", "Ag", "Ag", "Ag", "Ag", "Ag", "Ag", "Ag", "Ag", "Ag", "Ag", "Ag", "Ag", "Ag", "Ag", "Ag", "Ag", "Ag", "Ag", "Ag", "Ag", "Ag", "Ag", "Ag", "Ag", "Ag", "Ag", "Ag", "Ag", "Ag", "Ag", "Ag", "Ag", "Ag", "Ag", "Ag", "Ag", "Ag", "Ag", "Ag", "Ag", "Ag", "Ag", "Ag", "Ag", "Ag", "Ag", "Ag", "Ag", "Ag", "Ag", "Ag", "Ag", "Ag", "Ag", "Ag", "Ag", "Ag", "Ag", "Ag", "Ag", "Ag", "Ag", "Ag", "Ag", "Ag", "Ag", "Ag", "Ag", "Ag", "Ag"], "cell": [[12.3144, 0.0, 0.0], [0.0, 12.3144, 0.0], [0.0, 0.0, 12.3144]], "positions": [[0.0, 0.0, 0.0], [0.0, 2.0524, 2.0524], [2.0524, 0.0, 2.0524], [2.0524, 2.0524, 0.0], [0.0, 0.0, 4.1048], [0.0, 2.0524, 6.1572], [2.0524, 0.0, 6.1572], [2.0524, 2.0524, 4.1048], [0.0, 0.0, 8.2096], [0.0, 2.0524, 10.262], [2.0524, 0.0, 10.262], [2.0524, 2.0524, 8.2096], [0.0, 4.1048, 0.0], [0.0, 6.1572, 2.0524], [2.0524, 4.1048, 2.0524], [2.0524, 6.1572, 0.0], [0.0, 4.1048, 4.1048], [0.0, 6.1572, 6.1572], [2.0524, 4.1048, 6.1572], [2.0524, 6.1572, 4.1048], [0.0, 4.1048, 8.2096], [0.0, 6.1572, 10.262], [2.0524, 4.1048, 10.262], [2.0524, 6.1572, 8.2096], [0.0, 8.2096, 0.0], [0.0, 10.262, 2.0524], [2.0524, 8.2096, 2.0524], [2.0524, 10.262, 0.0], [0.0, 8.2096, 4.1048], [0.0, 10.262, 6.1572], [2.0524, 8.2096, 6.1572], [2.0524, 10.262, 4.1048], [0.0, 8.2096, 8.2096], [0.0, 10.262, 10.262], [2.0524, 8.2096, 10.262], [2.0524, 10.262, 8.2096], [4.1048, 0.0, 0.0], [4.1048, 2.0524, 2.0524], [6.1572, 0.0, 2.0524], [6.1572, 2.0524, 0.0], [4.1048, 0.0, 4.1048], [4.1048, 2.0524, 6.1572], [6.1572, 0.0, 6.1572], [6.1572, 2.0524, 4.1048], [4.1048, 0.0, 8.2096], [4.1048, 2.0524, 10.262], [6.1572, 0.0, 10.262], [6.1572, 2.0524, 8.2096], [4.1048, 4.1048, 0.0], [4.1048, 6.1572, 2.0524], [6.1572, 4.1048, 2.0524], [6.1572, 6.1572, 0.0], [4.1048, 4.1048, 4.1048], [4.1048, 6.1572, 6.1572], [6.1572, 4.1048, 6.1572], [6.1572, 6.1572, 4.1048], [4.1048, 4.1048, 8.2096], [4.1048, 6.1572, 10.262], [6.1572, 4.1048, 10.262], [6.1572, 6.1572, 8.2096], [4.1048, 8.2096, 0.0], [4.1048, 10.262, 2.0524], [6.1572, 8.2096, 2.0524], [6.1572, 10.262, 0.0], [4.1048, 8.2096, 4.1048], [4.1048, 10.262, 6.1572], [6.1572, 8.2096, 6.1572], [6.1572, 10.262, 4.1048], [4.1048, 8.2096, 8.2096], [4.1048, 10.262, 10.262], [6.1572, 8.2096, 10.262], [6.1572, 10.262, 8.2096], [8.2096, 0.0, 0.0], [8.2096, 2.0524, 2.0524], [10.262, 0.0, 2.0524], [10.262, 2.0524, 0.0], [8.2096, 0.0, 4.1048], [8.2096, 2.0524, 6.1572], [10.262, 0.0, 6.1572], [10.262, 2.0524, 4.1048], [8.2096, 0.0, 8.2096], [8.2096, 2.0524, 10.262], [10.262, 0.0, 10.262], [10.262, 2.0524, 8.2096], [8.2096, 4.1048, 0.0], [8.2096, 6.1572, 2.0524], [10.262, 4.1048, 2.0524], [10.262, 6.1572, 0.0], [8.2096, 4.1048, 4.1048], [8.2096, 6.1572, 6.1572], [10.262, 4.1048, 6.1572], [10.262, 6.1572, 4.1048], [8.2096, 4.1048, 8.2096], [8.2096, 6.1572, 10.262], [10.262, 4.1048, 10.262], [10.262, 6.1572, 8.2096], [8.2096, 8.2096, 0.0], [8.2096, 10.262, 2.0524], [10.262, 8.2096, 2.0524], [10.262, 10.262, 0.0], [8.2096, 8.2096, 4.1048], [8.2096, 10.262, 6.1572], [10.262, 8.2096, 6.1572], [10.262, 10.262, 4.1048], [8.2096, 8.2096, 8.2096], [8.2096, 10.262, 10.262], [10.262, 8.2096, 10.262], [10.262, 10.262, 8.2096]]}, "relaxed_by_dft_angstrom": {"symbols": ["Ag", "Ag", "Ag", "Ag", "Ag", "Ag", "Ag", "Ag", "Ag", "Ag", "Ag", "Ag", "Ag", "Ag", "Ag", "Ag", "Ag", "Ag", "Ag", "Ag", "Ag", "Ag", "Ag", "Ag", "Ag", "Ag", "Ag", "Ag", "Ag", "Ag", "Ag", "Ag", "Ag", "Ag", "Ag", "Ag", "Ag", "Ag", "Ag", "Ag", "Ag", "Ag", "Ag", "Ag", "Ag", "Ag", "Ag", "Ag", "Ag", "Ag", "Ag", "Ag", "Ag", "Ag", "Ag", "Ag", "Ag", "Ag", "Ag", "Ag", "Ag", "Ag", "Ag", "Ag", "Ag", "Ag", "Ag", "Ag", "Ag", "Ag", "Ag", "Ag", "Ag", "Ag", "Ag", "Ag", "Ag", "Ag", "Ag", "Ag", "Ag", "Ag", "Ag", "Ag", "Ag", "Ag", "Ag", "Ag", "Ag", "Ag", "Ag", "Ag", "Ag", "Ag", "Ag", "Ag", "Ag", "Ag", "Ag", "Ag", "Ag", "Ag", "Ag", "Ag", "Ag", "Ag", "Ag", "Ag"], "cell": [[12.3144, 0.0, 0.0], [0.0, 12.3144, 0.0], [0.0, 0.0, 12.3144]], "positions": [[0.0, 0.0, 0.0], [0.0, 2.0524, 2.0524], [2.0524, 0.0, 2.0524], [2.0524, 2.0524, 0.0], [0.0, 0.0, 4.1048], [0.0, 2.0524, 6.1572], [2.0524, 0.0, 6.1572], [2.0524, 2.0524, 4.1048], [0.0, 0.0, 8.2096], [0.0, 2.0524, 10.262], [2.0524, 0.0, 10.262], [2.0524, 2.0524, 8.2096], [0.0, 4.1048, 0.0], [0.0, 6.1572, 2.0524], [2.0524, 4.1048, 2.0524], [2.0524, 6.1572, 0.0], [0.0, 4.1048, 4.1048], [0.0, 6.1572, 6.1572], [2.0524, 4.1048, 6.1572], [2.0524, 6.1572, 4.1048], [0.0, 4.1048, 8.2096], [0.0, 6.1572, 10.262], [2.0524, 4.1048, 10.262], [2.0524, 6.1572, 8.2096], [0.0, 8.2096, 0.0], [0.0, 10.262, 2.0524], [2.0524, 8.2096, 2.0524], [2.0524, 10.262, 0.0], [0.0, 8.2096, 4.1048], [0.0, 10.262, 6.1572], [2.0524, 8.2096, 6.1572], [2.0524, 10.262, 4.1048], [0.0, 8.2096, 8.2096], [0.0, 10.262, 10.262], [2.0524, 8.2096, 10.262], [2.0524, 10.262, 8.2096], [4.1048, 0.0, 0.0], [4.1048, 2.0524, 2.0524], [6.1572, 0.0, 2.0524], [6.1572, 2.0524, 0.0], [4.1048, 0.0, 4.1048], [4.1048, 2.0524, 6.1572], [6.1572, 0.0, 6.1572], [6.1572, 2.0524, 4.1048], [4.1048, 0.0, 8.2096], [4.1048, 2.0524, 10.262], [6.1572, 0.0, 10.262], [6.1572, 2.0524, 8.2096], [4.1048, 4.1048, 0.0], [4.1048, 6.1572, 2.0524], [6.1572, 4.1048, 2.0524], [6.1572, 6.1572, 0.0], [4.1048, 4.1048, 4.1048], [4.1048, 6.1572, 6.1572], [6.1572, 4.1048, 6.1572], [6.1572, 6.1572, 4.1048], [4.1048, 4.1048, 8.2096], [4.1048, 6.1572, 10.262], [6.1572, 4.1048, 10.262], [6.1572, 6.1572, 8.2096], [4.1048, 8.2096, 0.0], [4.1048, 10.262, 2.0524], [6.1572, 8.2096, 2.0524], [6.1572, 10.262, 0.0], [4.1048, 8.2096, 4.1048], [4.1048, 10.262, 6.1572], [6.1572, 8.2096, 6.1572], [6.1572, 10.262, 4.1048], [4.1048, 8.2096, 8.2096], [4.1048, 10.262, 10.262], [6.1572, 8.2096, 10.262], [6.1572, 10.262, 8.2096], [8.2096, 0.0, 0.0], [8.2096, 2.0524, 2.0524], [10.262, 0.0, 2.0524], [10.262, 2.0524, 0.0], [8.2096, 0.0, 4.1048], [8.2096, 2.0524, 6.1572], [10.262, 0.0, 6.1572], [10.262, 2.0524, 4.1048], [8.2096, 0.0, 8.2096], [8.2096, 2.0524, 10.262], [10.262, 0.0, 10.262], [10.262, 2.0524, 8.2096], [8.2096, 4.1048, 0.0], [8.2096, 6.1572, 2.0524], [10.262, 4.1048, 2.0524], [10.262, 6.1572, 0.0], [8.2096, 4.1048, 4.1048], [8.2096, 6.1572, 6.1572], [10.262, 4.1048, 6.1572], [10.262, 6.1572, 4.1048], [8.2096, 4.1048, 8.2096], [8.2096, 6.1572, 10.262], [10.262, 4.1048, 10.262], [10.262, 6.1572, 8.2096], [8.2096, 8.2096, 0.0], [8.2096, 10.262, 2.0524], [10.262, 8.2096, 2.0524], [10.262, 10.262, 0.0], [8.2096, 8.2096, 4.1048], [8.2096, 10.262, 6.1572], [10.262, 8.2096, 6.1572], [10.262, 10.262, 4.1048], [8.2096, 8.2096, 8.2096], [8.2096, 10.262, 10.262], [10.262, 8.2096, 10.262], [10.262, 10.262, 8.2096]]}}, {"cell": "grain with one Al", "site": "in place of one Ag, 12 neighbours at 2.87 Å and the next at 4.12", "energy_from_the_grain_eV": 0.0, "k_mesh": [6, 6, 6], "energy_eV": -814162.1004108123, "stress_GPa": [[0.1666, 0.0, -0.0], [0.0, 0.1666, -0.0], [-0.0, -0.0, 0.1666]], "total_site_moment_bohr_magnetons": 0.0, "start_made_by": "relaxation in the learned potential PET-OMat", "start_angstrom": {"symbols": ["Al", "Ag", "Ag", "Ag", "Ag", "Ag", "Ag", "Ag", "Ag", "Ag", "Ag", "Ag", "Ag", "Ag", "Ag", "Ag", "Ag", "Ag", "Ag", "Ag", "Ag", "Ag", "Ag", "Ag", "Ag", "Ag", "Ag", "Ag", "Ag", "Ag", "Ag", "Ag", "Ag", "Ag", "Ag", "Ag", "Ag", "Ag", "Ag", "Ag", "Ag", "Ag", "Ag", "Ag", "Ag", "Ag", "Ag", "Ag", "Ag", "Ag", "Ag", "Ag", "Ag", "Ag", "Ag", "Ag", "Ag", "Ag", "Ag", "Ag", "Ag", "Ag", "Ag", "Ag", "Ag", "Ag", "Ag", "Ag", "Ag", "Ag", "Ag", "Ag", "Ag", "Ag", "Ag", "Ag", "Ag", "Ag", "Ag", "Ag", "Ag", "Ag", "Ag", "Ag", "Ag", "Ag", "Ag", "Ag", "Ag", "Ag", "Ag", "Ag", "Ag", "Ag", "Ag", "Ag", "Ag", "Ag", "Ag", "Ag", "Ag", "Ag", "Ag", "Ag", "Ag", "Ag", "Ag", "Ag"], "cell": [[12.3144, 0.0, 0.0], [0.0, 12.3144, 0.0], [0.0, 0.0, 12.3144]], "positions": [[0.001142, 0.002503, 0.005775], [0.001142, 2.032044, 2.035316], [2.030683, 0.002503, 2.035316], [2.030683, 2.032044, 0.005775], [0.001142, 0.002503, 4.126869], [0.001142, 2.058672, 6.162975], [2.05731, 0.002503, 6.162975], [2.051227, 2.052588, 4.105883], [0.001142, 0.002503, 8.199081], [0.001142, 2.032044, 10.290634], [2.030683, 0.002503, 10.290634], [2.051227, 2.052588, 8.220067], [0.001142, 4.123597, 0.005775], [0.001142, 6.159703, 2.061944], [2.051227, 4.102611, 2.05586], [2.05731, 6.159703, 0.005775], [0.001142, 4.100297, 4.103569], [0.001142, 6.159703, 6.162975], [2.052023, 4.106259, 6.162975], [2.052023, 6.159703, 4.109531], [0.001142, 4.100297, 8.222381], [0.001142, 6.159703, 10.264006], [2.051227, 4.102611, 10.27009], [2.052023, 6.159703, 8.216419], [0.001142, 8.195809, 0.005775], [0.001142, 10.287362, 2.035316], [2.051227, 8.216795, 2.05586], [2.030683, 10.287362, 0.005775], [0.001142, 8.219109, 4.103569], [0.001142, 10.260734, 6.162975], [2.052023, 8.213147, 6.162975], [2.051227, 10.266818, 4.105883], [0.001142, 8.219109, 8.222381], [0.001142, 10.287362, 10.290634], [2.051227, 8.216795, 10.27009], [2.051227, 10.266818, 8.220067], [4.122236, 0.002503, 0.005775], [4.101249, 2.052588, 2.05586], [6.158342, 0.002503, 2.061944], [6.158342, 2.058672, 0.005775], [4.098936, 0.002503, 4.103569], [4.104897, 2.053385, 6.162975], [6.158342, 0.002503, 6.162975], [6.158342, 2.053385, 4.109531], [4.098936, 0.002503, 8.222381], [4.101249, 2.052588, 10.27009], [6.158342, 0.002503, 10.264006], [6.158342, 2.053385, 8.216419], [4.098936, 4.100297, 0.005775], [4.104897, 6.159703, 2.056657], [6.158342, 4.106259, 2.056657], [6.158342, 6.159703, 0.005775], [4.105007, 4.106368, 4.10964], [4.104705, 6.159703, 6.162975], [6.158342, 4.106066, 6.162975], [6.158342, 6.159703, 4.109338], [4.105007, 4.106368, 8.21631], [4.104897, 6.159703, 10.269294], [6.158342, 4.106259, 10.269294], [6.158342, 6.159703, 8.216612], [4.098936, 8.219109, 0.005775], [4.101249, 10.266818, 2.05586], [6.158342, 8.213147, 2.056657], [6.158342, 10.260734, 0.005775], [4.105007, 8.213038, 4.10964], [4.104897, 10.266021, 6.162975], [6.158342, 8.21334, 6.162975], [6.158342, 10.266021, 4.109531], [4.105007, 8.213038, 8.21631], [4.101249, 10.266818, 10.27009], [6.158342, 8.213147, 10.269294], [6.158342, 10.266021, 8.216419], [8.194447, 0.002503, 0.005775], [8.215434, 2.052588, 2.05586], [10.286, 0.002503, 2.035316], [10.286, 2.032044, 0.005775], [8.217747, 0.002503, 4.103569], [8.211786, 2.053385, 6.162975], [10.259373, 0.002503, 6.162975], [10.265457, 2.052588, 4.105883], [8.217747, 0.002503, 8.222381], [8.215434, 2.052588, 10.27009], [10.286, 0.002503, 10.290634], [10.265457, 2.052588, 8.220067], [8.217747, 4.100297, 0.005775], [8.211786, 6.159703, 2.056657], [10.265457, 4.102611, 2.05586], [10.259373, 6.159703, 0.005775], [8.211676, 4.106368, 4.10964], [8.211978, 6.159703, 6.162975], [10.26466, 4.106259, 6.162975], [10.26466, 6.159703, 4.109531], [8.211676, 4.106368, 8.21631], [8.211786, 6.159703, 10.269294], [10.265457, 4.102611, 10.27009], [10.26466, 6.159703, 8.216419], [8.217747, 8.219109, 0.005775], [8.215434, 10.266818, 2.05586], [10.265457, 8.216795, 2.05586], [10.286, 10.287362, 0.005775], [8.211676, 8.213038, 4.10964], [8.211786, 10.266021, 6.162975], [10.26466, 8.213147, 6.162975], [10.265457, 10.266818, 4.105883], [8.211676, 8.213038, 8.21631], [8.215434, 10.266818, 10.27009], [10.265457, 8.216795, 10.27009], [10.265457, 10.266818, 8.220067]]}, "relaxed_by_dft_angstrom": {"symbols": ["Al", "Ag", "Ag", "Ag", "Ag", "Ag", "Ag", "Ag", "Ag", "Ag", "Ag", "Ag", "Ag", "Ag", "Ag", "Ag", "Ag", "Ag", "Ag", "Ag", "Ag", "Ag", "Ag", "Ag", "Ag", "Ag", "Ag", "Ag", "Ag", "Ag", "Ag", "Ag", "Ag", "Ag", "Ag", "Ag", "Ag", "Ag", "Ag", "Ag", "Ag", "Ag", "Ag", "Ag", "Ag", "Ag", "Ag", "Ag", "Ag", "Ag", "Ag", "Ag", "Ag", "Ag", "Ag", "Ag", "Ag", "Ag", "Ag", "Ag", "Ag", "Ag", "Ag", "Ag", "Ag", "Ag", "Ag", "Ag", "Ag", "Ag", "Ag", "Ag", "Ag", "Ag", "Ag", "Ag", "Ag", "Ag", "Ag", "Ag", "Ag", "Ag", "Ag", "Ag", "Ag", "Ag", "Ag", "Ag", "Ag", "Ag", "Ag", "Ag", "Ag", "Ag", "Ag", "Ag", "Ag", "Ag", "Ag", "Ag", "Ag", "Ag", "Ag", "Ag", "Ag", "Ag", "Ag", "Ag"], "cell": [[12.3144, 0.0, 0.0], [0.0, 12.3144, 0.0], [0.0, 0.0, 12.3144]], "positions": [[0.001142, 0.002503, 0.005775], [0.001142, 2.032044, 2.035316], [2.030683, 0.002503, 2.035316], [2.030683, 2.032044, 0.005775], [0.001142, 0.002503, 4.126869], [0.001142, 2.058672, 6.162975], [2.057311, 0.002503, 6.162975], [2.051227, 2.052588, 4.105883], [0.001142, 0.002503, 8.199081], [0.001142, 2.032044, 10.290634], [2.030683, 0.002503, 10.290634], [2.051227, 2.052588, 8.220067], [0.001142, 4.123597, 0.005775], [0.001142, 6.159703, 2.061944], [2.051227, 4.102611, 2.05586], [2.057311, 6.159703, 0.005775], [0.001142, 4.100297, 4.103569], [0.001142, 6.159703, 6.162975], [2.052023, 4.106259, 6.162975], [2.052023, 6.159703, 4.109531], [0.001142, 4.100297, 8.222381], [0.001142, 6.159703, 10.264006], [2.051227, 4.102611, 10.27009], [2.052023, 6.159703, 8.216419], [0.001142, 8.195809, 0.005775], [0.001142, 10.287362, 2.035316], [2.051227, 8.216795, 2.05586], [2.030683, 10.287362, 0.005775], [0.001142, 8.219109, 4.103569], [0.001142, 10.260734, 6.162975], [2.052023, 8.213147, 6.162975], [2.051227, 10.266818, 4.105883], [0.001142, 8.219109, 8.222381], [0.001142, 10.287362, 10.290634], [2.051227, 8.216795, 10.27009], [2.051227, 10.266818, 8.220067], [4.122236, 0.002503, 0.005775], [4.10125, 2.052588, 2.05586], [6.158342, 0.002503, 2.061944], [6.158342, 2.058672, 0.005775], [4.098936, 0.002503, 4.103569], [4.104898, 2.053385, 6.162975], [6.158342, 0.002503, 6.162975], [6.158342, 2.053385, 4.109531], [4.098936, 0.002503, 8.222381], [4.10125, 2.052588, 10.27009], [6.158342, 0.002503, 10.264006], [6.158342, 2.053385, 8.216419], [4.098936, 4.100297, 0.005775], [4.104898, 6.159703, 2.056657], [6.158342, 4.106259, 2.056657], [6.158342, 6.159703, 0.005775], [4.105007, 4.106368, 4.10964], [4.104705, 6.159703, 6.162975], [6.158342, 4.106066, 6.162975], [6.158342, 6.159703, 4.109338], [4.105007, 4.106368, 8.21631], [4.104898, 6.159703, 10.269293], [6.158342, 4.106259, 10.269293], [6.158342, 6.159703, 8.216612], [4.098936, 8.219109, 0.005775], [4.10125, 10.266818, 2.05586], [6.158342, 8.213147, 2.056657], [6.158342, 10.260734, 0.005775], [4.105007, 8.213038, 4.10964], [4.104898, 10.266021, 6.162975], [6.158342, 8.21334, 6.162975], [6.158342, 10.266021, 4.109531], [4.105007, 8.213038, 8.21631], [4.10125, 10.266818, 10.27009], [6.158342, 8.213147, 10.269293], [6.158342, 10.266021, 8.216419], [8.194448, 0.002503, 0.005775], [8.215434, 2.052588, 2.05586], [10.286001, 0.002503, 2.035316], [10.286001, 2.032044, 0.005775], [8.217748, 0.002503, 4.103569], [8.211786, 2.053385, 6.162975], [10.259373, 0.002503, 6.162975], [10.265457, 2.052588, 4.105883], [8.217748, 0.002503, 8.222381], [8.215434, 2.052588, 10.27009], [10.286001, 0.002503, 10.290634], [10.265457, 2.052588, 8.220067], [8.217748, 4.100297, 0.005775], [8.211786, 6.159703, 2.056657], [10.265457, 4.102611, 2.05586], [10.259373, 6.159703, 0.005775], [8.211677, 4.106368, 4.10964], [8.211979, 6.159703, 6.162975], [10.26466, 4.106259, 6.162975], [10.26466, 6.159703, 4.109531], [8.211677, 4.106368, 8.21631], [8.211786, 6.159703, 10.269293], [10.265457, 4.102611, 10.27009], [10.26466, 6.159703, 8.216419], [8.217748, 8.219109, 0.005775], [8.215434, 10.266818, 2.05586], [10.265457, 8.216795, 2.05586], [10.286001, 10.287362, 0.005775], [8.211677, 8.213038, 4.10964], [8.211786, 10.266021, 6.162975], [10.26466, 8.213147, 6.162975], [10.265457, 10.266818, 4.105883], [8.211677, 8.213038, 8.21631], [8.215434, 10.266818, 10.27009], [10.265457, 8.216795, 10.27009], [10.265457, 10.266818, 8.220067]]}}, {"cell": "close-packed stack, pure, with no fault", "dft_version": "0.2.0", "k_mesh": [15, 15, 5], "energy_eV": -182494.56517566176, "stress_GPa": [[0.1023, 0.0, 0.0], [0.0, 0.1023, 0.0], [0.0, 0.0, -0.0302]], "total_site_moment_bohr_magnetons": 0.0, "start_made_by": "the ideal lattice", "start_angstrom": {"symbols": ["Ag", "Ag", "Ag", "Ag", "Ag", "Ag", "Ag", "Ag", "Ag", "Ag", "Ag", "Ag", "Ag", "Ag", "Ag", "Ag", "Ag", "Ag", "Ag", "Ag", "Ag", "Ag", "Ag", "Ag"], "cell": [[5.805347, -0.0, 0.0], [2.902673, 5.027578, 0.0], [0.0, 0.0, 14.220137]], "positions": [[0.0, 0.0, 0.0], [1.451337, 2.513789, 0.0], [2.902673, -0.0, 0.0], [4.35401, 2.513789, 0.0], [1.451337, 0.83793, 2.370023], [2.902673, 3.351718, 2.370023], [4.35401, 0.83793, 2.370023], [5.805347, 3.351718, 2.370023], [2.902673, 1.675859, 4.740046], [4.35401, 4.189648, 4.740046], [5.805347, 1.675859, 4.740046], [7.256683, 4.189648, 4.740046], [4.35401, 2.513789, 7.110069], [2.902673, 0.0, 7.110069], [1.451337, 2.513789, 7.110069], [-0.0, 0.0, 7.110069], [5.805347, 3.351718, 9.480091], [4.35401, 0.83793, 9.480091], [2.902673, 3.351718, 9.480091], [1.451337, 0.83793, 9.480091], [7.256683, 4.189648, 11.850114], [5.805347, 1.675859, 11.850114], [4.35401, 4.189648, 11.850114], [2.902673, 1.675859, 11.850114]]}, "relaxed_by_dft_angstrom": {"symbols": ["Ag", "Ag", "Ag", "Ag", "Ag", "Ag", "Ag", "Ag", "Ag", "Ag", "Ag", "Ag", "Ag", "Ag", "Ag", "Ag", "Ag", "Ag", "Ag", "Ag", "Ag", "Ag", "Ag", "Ag"], "cell": [[5.805347, 0.0, 0.0], [2.902673, 5.027578, 0.0], [0.0, 0.0, 14.220137]], "positions": [[-0.0, -0.0, 0.0], [1.451336, 2.513789, 0.0], [2.902674, -0.0, 0.0], [4.35401, 2.513789, 0.0], [1.451337, 0.837929, 2.370023], [2.902673, 3.351718, 2.370023], [4.35401, 0.837929, 2.370023], [5.805347, 3.351718, 2.370023], [2.902673, 1.675859, 4.740046], [4.35401, 4.189648, 4.740046], [5.805347, 1.675859, 4.740046], [7.256683, 4.189648, 4.740046], [4.35401, 2.513789, 7.110069], [2.902674, -0.0, 7.110069], [1.451336, 2.513789, 7.110069], [-0.0, -0.0, 7.110069], [5.805347, 3.351718, 9.480091], [4.35401, 0.837929, 9.480091], [2.902673, 3.351718, 9.480091], [1.451337, 0.837929, 9.480091], [7.256683, 4.189648, 11.850114], [5.805347, 1.675859, 11.850114], [4.35401, 4.189648, 11.850114], [2.902673, 1.675859, 11.850114]]}}, {"cell": "close-packed stack, pure, with a fault", "dft_version": "0.2.0", "k_mesh": [15, 15, 5], "energy_eV": -182494.53199913597, "stress_GPa": [[0.1084, -0.0008, 0.0215], [-0.0008, 0.1075, -0.0124], [0.0215, -0.0124, -0.2204]], "total_site_moment_bohr_magnetons": 0.0, "start_made_by": "the ideal lattice", "start_angstrom": {"symbols": ["Ag", "Ag", "Ag", "Ag", "Ag", "Ag", "Ag", "Ag", "Ag", "Ag", "Ag", "Ag", "Ag", "Ag", "Ag", "Ag", "Ag", "Ag", "Ag", "Ag", "Ag", "Ag", "Ag", "Ag"], "cell": [[5.805347, -0.0, 0.0], [2.902673, 5.027578, 0.0], [-1.451337, 0.83793, 14.220137]], "positions": [[0.0, 0.0, 0.0], [1.451337, 2.513789, 0.0], [2.902673, -0.0, 0.0], [4.35401, 2.513789, 0.0], [1.451337, 0.83793, 2.370023], [2.902673, 3.351718, 2.370023], [4.35401, 0.83793, 2.370023], [5.805347, 3.351718, 2.370023], [2.902673, 1.675859, 4.740046], [4.35401, 4.189648, 4.740046], [5.805347, 1.675859, 4.740046], [7.256683, 4.189648, 4.740046], [4.35401, 2.513789, 7.110069], [5.805347, 5.027578, 7.110069], [1.451337, 2.513789, 7.110069], [2.902673, 5.027578, 7.110069], [5.805347, 3.351718, 9.480091], [4.35401, 0.83793, 9.480091], [2.902673, 3.351718, 9.480091], [1.451337, 0.83793, 9.480091], [1.451337, 4.189648, 11.850114], [0.0, 1.675859, 11.850114], [4.35401, 4.189648, 11.850114], [2.902673, 1.675859, 11.850114]]}, "relaxed_by_dft_angstrom": {"symbols": ["Ag", "Ag", "Ag", "Ag", "Ag", "Ag", "Ag", "Ag", "Ag", "Ag", "Ag", "Ag", "Ag", "Ag", "Ag", "Ag", "Ag", "Ag", "Ag", "Ag", "Ag", "Ag", "Ag", "Ag"], "cell": [[5.805347, 0.0, 0.0], [2.902673, 5.027578, 0.0], [-1.451337, 0.83793, 14.220137]], "positions": [[-0.00011, 6.3e-05, 0.003446], [1.451227, 2.513852, 0.003446], [2.902564, 6.3e-05, 0.003446], [4.3539, 2.513852, 0.003446], [1.451288, 0.837958, 2.375123], [2.902624, 3.351747, 2.375123], [4.353961, 0.837958, 2.375123], [5.805298, 3.351747, 2.375123], [2.902654, 1.67587, 4.741737], [4.353991, 4.189659, 4.741737], [5.805328, 1.67587, 4.741737], [7.256664, 4.189659, 4.741737], [4.354029, 2.513778, 7.108378], [5.805366, 5.027567, 7.108378], [1.451356, 2.513778, 7.108378], [2.902692, 5.027567, 7.108378], [5.805396, 3.35169, 9.474992], [4.354059, 0.837901, 9.474992], [2.902722, 3.35169, 9.474992], [1.451386, 0.837901, 9.474992], [1.451446, 4.189585, 11.846668], [0.00011, 1.675796, 11.846668], [4.35412, 4.189585, 11.846668], [2.902783, 1.675796, 11.846668]]}}, {"cell": "close-packed stack, one Al, with no fault", "k_mesh": [15, 15, 5], "energy_eV": -175431.1809107416, "stress_GPa": [[0.1113, -0.0, 0.0], [-0.0, 0.1113, -0.0], [0.0, -0.0, -0.0506]], "total_site_moment_bohr_magnetons": 0.0, "start_made_by": "the ideal lattice", "start_angstrom": {"symbols": ["Al", "Ag", "Ag", "Ag", "Ag", "Ag", "Ag", "Ag", "Ag", "Ag", "Ag", "Ag", "Ag", "Ag", "Ag", "Ag", "Ag", "Ag", "Ag", "Ag", "Ag", "Ag", "Ag", "Ag"], "cell": [[5.794033, 0.0, -0.0], [2.897016, 5.01778, -0.0], [0.0, 0.0, 14.192424]], "positions": [[0.0, 0.0, 0.0], [1.448508, 2.50889, -0.0], [2.897016, 0.0, -0.0], [4.345525, 2.50889, -0.0], [1.448508, 0.836297, 2.365404], [2.897016, 3.345186, 2.365404], [4.345525, 0.836297, 2.365404], [5.794033, 3.345186, 2.365404], [2.897016, 1.672593, 4.730808], [4.345525, 4.181483, 4.730808], [5.794033, 1.672593, 4.730808], [7.242541, 4.181483, 4.730808], [4.345525, 2.50889, 7.096212], [2.897016, 0.0, 7.096212], [1.448508, 2.50889, 7.096212], [-0.0, 0.0, 7.096212], [5.794033, 3.345186, 9.461616], [4.345525, 0.836297, 9.461616], [2.897016, 3.345186, 9.461616], [1.448508, 0.836297, 9.461616], [7.242541, 4.181483, 11.82702], [5.794033, 1.672593, 11.82702], [4.345525, 4.181483, 11.82702], [2.897016, 1.672593, 11.82702]]}, "relaxed_by_dft_angstrom": {"symbols": ["Al", "Ag", "Ag", "Ag", "Ag", "Ag", "Ag", "Ag", "Ag", "Ag", "Ag", "Ag", "Ag", "Ag", "Ag", "Ag", "Ag", "Ag", "Ag", "Ag", "Ag", "Ag", "Ag", "Ag"], "cell": [[5.794033, 0.0, 0.0], [2.897016, 5.01778, 0.0], [0.0, 0.0, 14.192424]], "positions": [[0.0, -0.0, -0.0], [1.448508, 2.50889, -0.0], [2.897017, -0.0, -0.0], [4.345525, 2.50889, -0.0], [1.437027, 0.829668, 2.330435], [2.897016, 3.358444, 2.330435], [4.357006, 0.829668, 2.330435], [5.794033, 3.345186, 2.3874], [2.897016, 1.672593, 4.701426], [4.342076, 4.183474, 4.72698], [5.794033, 1.668611, 4.72698], [7.24599, 4.183474, 4.72698], [4.345525, 2.50889, 7.096212], [2.897017, -0.0, 7.096212], [1.448508, 2.50889, 7.096212], [0.0, -0.0, 7.096212], [5.794033, 3.345186, 9.490998], [4.348973, 0.834305, 9.465444], [2.897016, 3.349169, 9.465444], [1.44506, 0.834305, 9.465444], [7.254022, 4.188112, 11.861989], [5.794033, 1.659336, 11.861989], [4.334043, 4.188112, 11.861989], [2.897016, 1.672593, 11.805024]]}}, {"cell": "close-packed stack, one Al in layer 1 from a fault", "k_mesh": [15, 15, 5], "energy_eV": -175431.16425843016, "stress_GPa": [[0.1618, 0.0003, -0.0122], [0.0003, 0.1621, 0.007], [-0.0122, 0.007, -0.1848]], "total_site_moment_bohr_magnetons": 0.0, "start_made_by": "the ideal lattice", "start_angstrom": {"symbols": ["Al", "Ag", "Ag", "Ag", "Ag", "Ag", "Ag", "Ag", "Ag", "Ag", "Ag", "Ag", "Ag", "Ag", "Ag", "Ag", "Ag", "Ag", "Ag", "Ag", "Ag", "Ag", "Ag", "Ag"], "cell": [[5.794033, 0.0, -0.0], [2.897016, 5.01778, -0.0], [-1.448508, 0.836297, 14.192424]], "positions": [[0.0, 0.0, 0.0], [1.448508, 2.50889, -0.0], [2.897016, 0.0, -0.0], [4.345525, 2.50889, -0.0], [1.448508, 0.836297, 2.365404], [2.897016, 3.345186, 2.365404], [4.345525, 0.836297, 2.365404], [5.794033, 3.345186, 2.365404], [2.897016, 1.672593, 4.730808], [4.345525, 4.181483, 4.730808], [5.794033, 1.672593, 4.730808], [7.242541, 4.181483, 4.730808], [4.345525, 2.50889, 7.096212], [5.794033, 5.01778, 7.096212], [1.448508, 2.50889, 7.096212], [2.897016, 5.01778, 7.096212], [5.794033, 3.345186, 9.461616], [4.345525, 0.836297, 9.461616], [2.897016, 3.345186, 9.461616], [1.448508, 0.836297, 9.461616], [1.448508, 4.181483, 11.82702], [0.0, 1.672593, 11.82702], [4.345525, 4.181483, 11.82702], [2.897016, 1.672593, 11.82702]]}, "relaxed_by_dft_angstrom": {"symbols": ["Al", "Ag", "Ag", "Ag", "Ag", "Ag", "Ag", "Ag", "Ag", "Ag", "Ag", "Ag", "Ag", "Ag", "Ag", "Ag", "Ag", "Ag", "Ag", "Ag", "Ag", "Ag", "Ag", "Ag"], "cell": [[5.794033, 0.0, 0.0], [2.897016, 5.01778, 0.0], [-1.448508, 0.836297, 14.192424]], "positions": [[-8e-06, 4e-06, -0.002004], [1.445816, 2.510444, 0.002617], [2.896935, -0.003478, 0.0033], [4.348496, 2.5107, 0.0033], [1.43582, 0.828815, 2.333409], [2.897151, 3.359916, 2.333409], [4.358443, 0.828838, 2.333832], [5.79428, 3.345044, 2.389748], [2.897093, 1.672549, 4.699931], [4.341511, 4.1838, 4.729144], [5.793874, 1.667824, 4.729399], [7.246591, 4.184005, 4.729399], [4.343835, 2.508399, 7.093849], [5.793613, 5.019488, 7.093849], [1.450223, 2.5079, 7.091127], [2.89748, 5.017512, 7.104126], [5.799134, 3.342242, 9.467247], [4.344572, 0.836846, 9.466321], [2.89157, 3.341234, 9.469602], [1.449208, 0.84299, 9.469602], [1.448394, 4.193952, 11.85809], [-0.010855, 1.666457, 11.85809], [4.34552, 4.181486, 11.806994], [2.907763, 1.666389, 11.859857]]}}, {"cell": "close-packed stack, one Al in layer 2 from a fault", "k_mesh": [15, 15, 5], "energy_eV": -175431.155812813, "stress_GPa": [[0.1349, 0.002, -0.0099], [0.002, 0.1372, 0.0057], [-0.0099, 0.0057, -0.2088]], "total_site_moment_bohr_magnetons": 0.0, "start_made_by": "the ideal lattice", "start_angstrom": {"symbols": ["Ag", "Ag", "Ag", "Ag", "Al", "Ag", "Ag", "Ag", "Ag", "Ag", "Ag", "Ag", "Ag", "Ag", "Ag", "Ag", "Ag", "Ag", "Ag", "Ag", "Ag", "Ag", "Ag", "Ag"], "cell": [[5.794033, 0.0, -0.0], [2.897016, 5.01778, -0.0], [-1.448508, 0.836297, 14.192424]], "positions": [[0.0, 0.0, 0.0], [1.448508, 2.50889, -0.0], [2.897016, 0.0, -0.0], [4.345525, 2.50889, -0.0], [1.448508, 0.836297, 2.365404], [2.897016, 3.345186, 2.365404], [4.345525, 0.836297, 2.365404], [5.794033, 3.345186, 2.365404], [2.897016, 1.672593, 4.730808], [4.345525, 4.181483, 4.730808], [5.794033, 1.672593, 4.730808], [7.242541, 4.181483, 4.730808], [4.345525, 2.50889, 7.096212], [5.794033, 5.01778, 7.096212], [1.448508, 2.50889, 7.096212], [2.897016, 5.01778, 7.096212], [5.794033, 3.345186, 9.461616], [4.345525, 0.836297, 9.461616], [2.897016, 3.345186, 9.461616], [1.448508, 0.836297, 9.461616], [1.448508, 4.181483, 11.82702], [0.0, 1.672593, 11.82702], [4.345525, 4.181483, 11.82702], [2.897016, 1.672593, 11.82702]]}, "relaxed_by_dft_angstrom": {"symbols": ["Ag", "Ag", "Ag", "Ag", "Al", "Ag", "Ag", "Ag", "Ag", "Ag", "Ag", "Ag", "Ag", "Ag", "Ag", "Ag", "Ag", "Ag", "Ag", "Ag", "Ag", "Ag", "Ag", "Ag"], "cell": [[5.794033, 0.0, 0.0], [2.897016, 5.01778, 0.0], [-1.448508, 0.836297, 14.192424]], "positions": [[0.009757, 0.005324, 0.038201], [1.448776, 2.497778, 0.038201], [2.887819, 0.00531, 0.036424], [4.345483, 2.508914, -0.017394], [1.448953, 0.83604, 2.364053], [2.896898, 3.345255, 2.369843], [4.345567, 0.835893, 2.369565], [5.794404, 3.345351, 2.369565], [2.885353, 1.665729, 4.696116], [4.345637, 4.195016, 4.696116], [5.805808, 1.665795, 4.696799], [7.242637, 4.181427, 4.755327], [4.345082, 2.509145, 7.065188], [5.789461, 5.020419, 7.090973], [1.448996, 2.504008, 7.091917], [2.901487, 5.019798, 7.091917], [5.792649, 3.344262, 9.453971], [4.345633, 0.837957, 9.453971], [2.898003, 3.344617, 9.460241], [1.448077, 0.836546, 9.464216], [1.442829, 4.184762, 11.834495], [-0.001083, 1.673219, 11.834487], [4.350629, 4.183753, 11.835025], [2.897603, 1.667037, 11.835025]]}}, {"cell": "close-packed stack, one Al in layer 3 from a fault", "k_mesh": [15, 15, 5], "energy_eV": -175431.15050409647, "stress_GPa": [[0.1214, 0.0036, -0.0096], [0.0036, 0.1256, 0.0056], [-0.0096, 0.0056, -0.2462]], "total_site_moment_bohr_magnetons": 0.0, "start_made_by": "the ideal lattice", "start_angstrom": {"symbols": ["Ag", "Ag", "Ag", "Ag", "Ag", "Ag", "Ag", "Ag", "Al", "Ag", "Ag", "Ag", "Ag", "Ag", "Ag", "Ag", "Ag", "Ag", "Ag", "Ag", "Ag", "Ag", "Ag", "Ag"], "cell": [[5.794033, 0.0, -0.0], [2.897016, 5.01778, -0.0], [-1.448508, 0.836297, 14.192424]], "positions": [[0.0, 0.0, 0.0], [1.448508, 2.50889, -0.0], [2.897016, 0.0, -0.0], [4.345525, 2.50889, -0.0], [1.448508, 0.836297, 2.365404], [2.897016, 3.345186, 2.365404], [4.345525, 0.836297, 2.365404], [5.794033, 3.345186, 2.365404], [2.897016, 1.672593, 4.730808], [4.345525, 4.181483, 4.730808], [5.794033, 1.672593, 4.730808], [7.242541, 4.181483, 4.730808], [4.345525, 2.50889, 7.096212], [5.794033, 5.01778, 7.096212], [1.448508, 2.50889, 7.096212], [2.897016, 5.01778, 7.096212], [5.794033, 3.345186, 9.461616], [4.345525, 0.836297, 9.461616], [2.897016, 3.345186, 9.461616], [1.448508, 0.836297, 9.461616], [1.448508, 4.181483, 11.82702], [0.0, 1.672593, 11.82702], [4.345525, 4.181483, 11.82702], [2.897016, 1.672593, 11.82702]]}, "relaxed_by_dft_angstrom": {"symbols": ["Ag", "Ag", "Ag", "Ag", "Ag", "Ag", "Ag", "Ag", "Al", "Ag", "Ag", "Ag", "Ag", "Ag", "Ag", "Ag", "Ag", "Ag", "Ag", "Ag", "Ag", "Ag", "Ag", "Ag"], "cell": [[5.794033, 0.0, 0.0], [2.897016, 5.01778, 0.0], [-1.448508, 0.836297, 14.192424]], "positions": [[0.000551, -0.000319, 0.032893], [1.452735, 2.506449, 0.00454], [2.896361, 0.004528, 0.008026], [4.341276, 2.507193, 0.008026], [1.459784, 0.843157, 2.405042], [2.896713, 3.331991, 2.405042], [4.334076, 0.842906, 2.405282], [5.794399, 3.344975, 2.346702], [2.896935, 1.67264, 4.73154], [4.345668, 4.1814, 4.731841], [5.794317, 1.672509, 4.73214], [7.242756, 4.181279, 4.73214], [4.334104, 2.502054, 7.059139], [5.794243, 5.031089, 7.059139], [1.460109, 2.502192, 7.060246], [2.897186, 5.017682, 7.117616], [5.793888, 3.34527, 9.427528], [4.340987, 0.838916, 9.453365], [2.897048, 3.340082, 9.453922], [1.452944, 0.838822, 9.453922], [1.447408, 4.183051, 11.821311], [-0.001907, 1.672762, 11.821311], [4.346195, 4.181096, 11.821292], [2.898684, 1.671631, 11.832236]]}}], "run_times": ["r²SCAN equation of state in the DFT code (1 atoms): 14 s on 16 vCPUs (Intel Xeon).", "vibrations with the learned potential PET-OMat (108 atoms): 63 s on 16 vCPUs (Intel Xeon).", "search for sites, and vibrations, with the learned potential PET-OMat (108 atoms): 106 s on 16 vCPUs (AMD EPYC).", "r²SCAN relaxation, 4 runs (24 to 108 atoms): 33 to 138 s each on 16 vCPUs (AMD EPYC).", "r²SCAN relaxation, 4 runs (24 atoms): 87 to 581 s each on 60 vCPUs (AMD EPYC).", "search for states of lower symmetry with the learned potential PET-OMat (24 atoms): 20 s on 16 vCPUs (AMD EPYC)."]}